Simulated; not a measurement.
{"formula": "USbS4", "space_group": "C2/m", "property": "electric field gradients and quadrupole couplings", "method": {"name": "r²SCAN+rVV10", "program": "dft", "known_error": "In our tests on 74 crystals, none a known magnet or with a U, 83 quadrupole couplings lay typically 10% from the measured ones, but small ones can be far off, and in four salts with nearly degenerate d orbitals Fe's Mössbauer splittings were mostly 1.6 to 3 times too large."}, "notes": ["The gradients are for atoms at rest. Vzz is the tensor's principal value of largest size. A coupling is the size of eQVzz/h, for the isotope's tabulated quadrupole moment Q (Stone, IAEA, INDC(NDS)-0833, 2021). A site's number counts its element's sites in the structure's order.", "Spin–orbit coupling is left out, which can move the gradients at and beside U and Sb. In our tests it moved some heavy elements' by next to nothing, and Bi's in Bi₂Se₃ by over half.", "The gradients are those of the magnetic state, whose order, uneven filling of the orbitals or slight distortion can give a site a gradient or an asymmetry that the structure's symmetry forbids. Where it makes a site's atoms differ, the largest is given. An NQR line leaves out the hyperfine field of that order, which would split it.", "The remaining notes are on the crystal's structure and ground state.", "A partly filled 5f shell has several states in r²SCAN, and a calculation can end in one that is up to 0.1 eV per atom above the lowest, with another gap and another ranking of the magnetic orders.", "The ground state's moments on uranium are the spins alone, without the orbital moments that spin–orbit coupling brings. The real moments on uranium, and their order, may be quite different, or they may vanish.", "r²SCAN puts the filled 5f levels of uranium too high and the empty ones too low, so the real gap may be much wider than r²SCAN's.", "With spin–orbit coupling a gap in r²SCAN+rVV10 is usually too narrow, so it needn't be nearer the real one than the gap without.", "r²SCAN+rVV10 can choose the wrong magnetic order, or give one to a crystal that really has none."], "structure": {"cell": {"a": 13.374, "b": 3.976, "c": 6.849, "beta": 120.68}, "sites": [["U", "2a", 0, 0, 0], ["Sb", "2d", 0, 0.5, 0.5], ["S", "4i", 0.1214, 0, 0.8045], ["S", "4i", 0.3786, 0, 0.7211]], "relaxed_in": "r²SCAN+rVV10", "starting_structure": "a calculated one from the Alexandria database"}, "values": {"sites": {"U": {"Vzz_1e21_V_per_m2": null}, "Sb": {"Vzz_1e21_V_per_m2": 4.87, "asymmetry": 0.42, "Vzz_axis": "along c", "isotope": "121Sb", "quadrupole_coupling_size_MHz": 63.9, "highest_NQR_line_MHz": 18.5}, "S1": {"Vzz_1e21_V_per_m2": -6.98, "asymmetry": 0.24, "isotope": "33S", "quadrupole_coupling_size_MHz": 11.7, "highest_NQR_line_MHz": 5.92}, "S2": {"Vzz_1e21_V_per_m2": 6.08, "asymmetry": 0.01, "isotope": "33S", "quadrupole_coupling_size_MHz": 10.2, "highest_NQR_line_MHz": 5.1}}}, "ground_state": {"method": "r²SCAN+rVV10", "program": "dft", "energy_above_hull_meV_per_atom": 74, "magnetic_order": "antiferromagnetic"}, "notes_on_the_results": {"notes": ["In 10²¹ V/m², Vzz comes out as +27.3 (asymmetry 0.16) at U. That isn't given as a value, since the f shell may be partly filled, and this calculation can't be relied on for which of its orbitals are filled.", "By Löwdin's projections, Sb's p orbital along the axis of Vzz holds 0.70 electrons, and the two across it 0.75 each on average. These counts move charge from anions to cations, so they compare only between sites with like neighbours, and to about 0.03 electron. In our tests an imbalance of under 0.2 electron followed the gradient poorly."]}, "run_times": {"this_property": ["r²SCAN+rVV10 single point with electric field gradients (12 atoms, 150 k-points, spin-polarised): 57 s on 16 vCPUs (AMD EPYC).", "r²SCAN+rVV10 single point (12 atoms, 150 k-points, spin-polarised): 2.2 min on 16 vCPUs (AMD EPYC).", "Together these used 51 vCPU-minutes."]}}